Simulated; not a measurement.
{"formula": "BaLaAg2", "space_group": "Pmn2_1", "property": "optical response and colour of a metal", "method": {"name": "r²SCAN", "program": "dft", "known_error": "In our tests on 21 metals, its reflectance near 633 nm missed the measured one by 4 percentage points in the median, but by 19 to 28 in copper, TiN and AuAl₂, and in an earlier test by 38 in VN."}, "notes": ["The spectrum is that of independent particles, without local fields or spin–orbit coupling. The free electrons' damping isn't calculated, but taken as 0.1 eV. The transitions between bands are smeared by 0.1 eV, and their lifetimes, which would smooth peaks and dips, are left out.", "A reflectance is a flat surface's at normal incidence, and the colour is that of its mirror reflection in daylight. They and ε are means over polarisations. The film is free-standing and has that mean ε, and the sunlight is AM1.5G. The sphere is far smaller than the wavelength, and a value for a range is a mean over photon energy. The dip is the lowest clear local minimum from 390 to 750 nm, and its place is only rough.", "r²SCAN puts the filled d bands of Ag too high, so any transitions from them begin too low, in a true metal by some tenths of an eV. r²SCAN misplaces the f levels of La, so the transitions from or to them are unreliable.", "The lowest plasmon is taken as the first energy at which ε₁ rises through zero with an ε₂ under 2, or under 5 if that zero is sharp. The strongest peak of energy loss can lie far higher. Over 8 eV ε₁ often grazes zero, so the plasmon can be many eV wide, and another zero could have counted. Its energy hasn't been tested against measurement."], "caution": "The crystal's structure or ground state is in some doubt; see the notes after the results.", "values": {"unscreened_plasma_energy_of_free_electrons_eV": 2.5, "least_unscreened_plasma_energy_over_polarisations_eV": 2.19, "polarisation_of_plasmon_and_onset": "along c", "lowest_plasmon_eV": 9.36, "interband_onset_eV": null, "reflectance_percent": {"450 nm": 44, "550 nm": 48, "633 nm": 51, "650 nm": 52}, "permittivity_at_633_nm": {"ε1": -3.3, "ε2": 10}, "dip_in_reflectance": {"wavelength_nm": 460, "reflectance_percent": 44}, "interband_ε2": {"0.5 eV": 61, "0.75 eV": 50, "1 eV": 39, "1.25 eV": 23, "1.5 eV": 15, "2 eV": 10, "3 eV": 7.9, "5 eV": 4.4}, "plasmonic_quality_−ε1/ε2_at_633_nm": 0.32, "colour_CIELAB": {"L*": 75, "a*": 1, "b*": 3, "C*": 3}, "sunlight_absorbed_by_an_opaque_piece_percent": 42, "daylight_through_a_10_nm_film_percent": 40, "width_of_hyperbolic_range_eV": 0.0, "absorption_of_a_small_sphere_in_water_um2_per_um3": {"400 to 700 nm": 28, "700 to 1350 nm": 7.4}, "mean_interband_ε2_from_800_to_2500_nm": 37}, "structure": {"cell": {"a": 5.038, "b": 8.246, "c": 6.168}, "sites": [["Ba", "2a", 0, 0.0672, 0], ["La", "2a", 0, 0.5611, 0.2184], ["Ag", "2a", 0, 0.2462, 0.4958], ["Ag", "2a", 0, 0.6863, 0.7277]], "relaxed_in": "r²SCAN", "starting_structure": "a calculated one from the Open Quantum Materials Database"}, "ground_state": {"method": "r²SCAN", "program": "dft", "energy_above_hull_meV_per_atom": 33, "magnetic_order": "none"}, "notes_on_the_results": {"notes": ["The free electrons' plasma energy is 2.50 eV (2.6 along a, 2.2 along b and 2.7 along c). The plasmon is given for light polarised along c, where the crystal conducts best. That polarisation's ε₁ first rises through zero at 0.32 eV, but with an ε₂ of 75 that is too damped to count as a plasmon. The lowest zero that is sharp, or has little loss, is the plasmon at 9.36 eV.", "Up to 8 eV, the mean ε₂ of the transitions between bands has a local peak of 4.4 at 5.1 eV. For light polarised along c, the ε₂ of the transitions between bands is already over 1 at 0.3 eV, the lowest energy that is looked at, so no onset is given. A clear window, in which it stays under 1 just above the plasmon, is looked for only where the plasmon lies under 5 eV.", "At 633 nm, depending on the polarisation, it reflects 50% along a, 50% along b and 52% along c, a contrast of 2 points.", "Between 0.5 and 5 eV, a small sphere of it in water absorbs with its most prominent peak at 4.28 eV, where its cross-section for each volume is 80 μm² per μm³ and ε is −1.5 + 2.7i for the polarisation that absorbs most. The sphere's plasmon needs ε₁ near −3.5 and a small ε₂.", "From 5.23 eV to 5.93 eV, ε₁ is negative for one polarisation and positive for another, and that is the widest of several such stretches. But to count as hyperbolic it has to be larger in size than ε₂ in both, and no such range is 0.05 eV wide. Within that stretch it comes nearest at 5.78 eV, where ε is −0.50 + 4.3i along a, 0.26 + 4.1i along b and 0.55 + 4.4i along c.", "The remaining notes are on the crystal's structure and ground state.", "Another structure of this formula, one from Alexandria in space group P4/mmm, lies 10 meV per atom below the crystal."]}, "run_times": {"this_property": ["r²SCAN single point with independent-particle optics (8 atoms, 240 k-points, 120-point k-mesh for the optics, 163 bands, k·p interpolation between the k-points): 2.2 min on 4 vCPUs (AMD EPYC)."]}}